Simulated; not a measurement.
{"formula": "Sc2MnAl3", "space_group": "R-3m", "property": "orbital make-up of the electronic states", "method": {"name": "r²SCAN, with Löwdin's projections of the states", "program": "our DFT code", "known_error": "In our tests on 61 crystals, our DFT code and VASP agreed within 0.05 eV on a centre and 1 point on a share nine times in ten, but another choice of orbitals often changes a share by 10 to 60% of itself, and typically moves a centre by 0.1 eV, or by 0.3 for an early metal's d and 0.7 for a metal's p."}, "notes": ["Our DFT code projects the states on free atoms' orbitals, made orthogonal by Löwdin's method, and our own script averages over energy, so counts and shares are approximate.", "A shell's centre is the mean energy of the middle 80% of its filled states, over all its element's atoms, and its marks are the means around their 10% and 90% points. Its count includes its share of the bonds, so a formally empty shell has one too.", "Energies are from the Fermi level, and states are counted down to −12 eV, or −17 for Sc 3d and Al 3p. A shell may have gaps between its marks, so its centre is a mean and needn't be a level. Weight in a distant band can pull a mark far out, and the centre too.", "Densities of states are of both spins, and are converged to about 5%, except beside narrow peaks and in dips. Those at the Fermi level are averaged over about 0.1 eV, so beside a steep edge they take in its tail.", "The rest of the states lies in shells that aren't named, such as most elements' outer s, or in no orbital, as between the atoms. Most metals' empty p shells aren't projected on, so their neighbours' counts and shares take in part of that weight.", "The d shell of Sc is wide enough to take in part of the neighbours' states, so its weight in the filled states and at the Fermi level can be too high.", "The remaining notes are on the crystal's structure and ground state.", "r²SCAN can give a metal moments that are too large, or that the real one lacks, and can choose the wrong order."], "caution": "The crystal's structure or ground state is in some doubt; see the notes after the results.", "values": {"filled_shells": {"Sc 3d": {"electrons_per_atom": 1.8, "centre_eV": -1.5, "lower_mark_eV": -4.4, "upper_mark_eV": -0.2}, "Mn 3d": {"electrons_per_atom": 5.7, "centre_eV": -2.7, "lower_mark_eV": -3.9, "upper_mark_eV": -0.8}, "Al 3p": {"electrons_per_atom": 2.6, "centre_eV": -3.05, "lower_mark_eV": -6.7, "upper_mark_eV": -0.8}}, "states_at_the_fermi_level_per_eV_per_atom": 0.58, "mean_states_per_eV_per_atom_in_ranges_from_the_fermi_level": {"−1.5 to 0 eV": 0.65, "−0.3 to 0 eV": 0.58, "0 to 0.3 eV": 0.6, "0 to 1.5 eV": 0.75}, "shares_at_the_fermi_level_percent": {"Sc 3d": 54, "Al 3p": 17, "Mn 3d": 15, "the rest": 13}, "states_at_the_fermi_level_per_eV_per_atom_of_its_element": {"Sc 3d": 0.94, "Mn 3d": 0.52, "Al 3p": 0.2}}, "structure": {"cell": {"a": 5.365, "c": 12.798}, "sites": [["Sc", "6c", 0, 0, 0.3733], ["Mn", "3a", 0, 0, 0], ["Al", "9d", 0.5, 0, 0.5]], "relaxed_in": "r²SCAN", "starting_structure": "a calculated one, made by putting other elements into a structure from the Materials Project or the Crystallography Open Database and relaxing it with the learned potential PET-OMat"}, "ground_state": {"method": "r²SCAN", "program": "our DFT code", "energy_above_hull_meV_per_atom": 0, "magnetic_order": "antiferromagnetic", "kind_of_order_is_decided_in_this_method": false}, "notes_on_the_results": {"notes": ["Within 1.5 eV of the Fermi level the density of states, per eV and atom and averaged over about 0.1 eV, is highest (0.93) at +0.60 eV. Within 1.5 eV of the Fermi level it is lowest (0.57) at +0.05 eV.", "The remaining notes are on the crystal's structure and ground state.", "The magnetic order is undecided, since the lowest states are too close to rank with confidence.", "In its magnetic order, a distortion strains the crystal by up to 0.2% and shifts atoms by up to 0.02 Å, which is averaged out in the structure that is given."]}, "run_times": {"this_property": ["Our DFT code, r²SCAN single point with density of states (24 atoms, 192 k-points, 784-point k-mesh for the density of states, spin-polarised): 3.2 min on 16 vCPUs (AMD EPYC)."]}}